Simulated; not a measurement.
{"formula": "Ba5Sr3Ni2", "space_group": "Ibam", "property": "Bader charges", "method": {"name": "r²SCAN, with Bader's analysis of the density", "program": "our DFT code", "known_error": "In our tests on over 100 crystals, our DFT code's and VASP's mean charges of an element differed by 0.01 e in the median, and by about 0.3 e at most, in perchlorates, where our DFT code's match a calculation with all the electrons."}, "notes": ["Sites are numbered by element in the order of the structure's list, and are given only where an element's atoms differ by 0.05 e or more.", "A Bader charge is not an oxidation state: in a salt it's usually smaller, and in an alloy it also counts how the atoms share the space.", "Our own script averages the atoms' charges, and gives any maximum of the density on a bond between two like atoms of a non-metal or metalloid to those atoms.", "Electrons between the atoms, as in an electride, count as an atom's unless the density has a maximum there.", "The remaining notes are on the crystal's structure and ground state.", "r²SCAN can give a metal moments that are too large, or that the real one lacks, and can choose the wrong order."], "caution": "The crystal's structure or ground state is in some doubt; see the notes after the results.", "values": {"mean_charges_e": {"Ba": 0.5, "Sr": 0.34, "Ni": -1.77}, "charges_of_unlike_sites_e": {"Ba1": 0.09, "Ba2": 0.73, "Ba3": 0.48, "Sr1": 1.08, "Sr2": -0.03}, "mean_basin_volumes_Å3": {"Ba": 52.1, "Sr": 50.6, "Ni": 41.5}}, "structure": {"cell": {"a": 12.545, "b": 17.801, "c": 8.866}, "sites": [["Ba", "4a", 0, 0, 0.25], ["Ba", "8g", 0, 0.2599, 0.25], ["Ba", "8j", 0.2359, 0.3768, 0], ["Sr", "4b", 0.5, 0, 0.25], ["Sr", "8j", 0.2363, 0.6208, 0], ["Ni", "8j", -0.0014, 0.6235, 0]], "relaxed_in": "r²SCAN", "starting_structure": "a calculated one from the Alexandria database"}, "ground_state": {"method": "r²SCAN", "program": "our DFT code", "energy_above_hull_meV_per_atom": 73, "magnetic_order": "ferromagnetic", "kind_of_order_is_decided_in_this_method": false}, "notes_on_the_results": {"notes": ["The remaining notes are on the crystal's structure and ground state.", "The magnetic order is undecided, since a rougher run with opposed spins, which are slight within the atomic spheres, ended near or below parallel spins and wasn't followed up.", "In its magnetic order, a distortion shifts atoms by up to 0.04 Å, which is averaged out in the structure that is given."]}, "run_times": {"this_property": ["Our DFT code, r²SCAN single point with Bader charges (40 atoms, 63 k-points, spin-polarised): 2.1 h on 16 vCPUs (Intel Xeon).", "Our DFT code, r²SCAN single point with Bader charges (40 atoms, 63 k-points, spin-polarised): 96 min on 32 vCPUs (Intel Xeon).", "Our DFT code, r²SCAN single point with Bader charges, with its SCF unconverged (40 atoms, 63 k-points, spin-polarised): 2.1 h on 16 vCPUs (Intel Xeon).", "Together these used 118 vCPU-hours."]}}